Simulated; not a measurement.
{"formula": "La2NiAu", "space_group": "Pmn2_1", "property": "Mössbauer parameters", "of": {"nucleus": "197Au"}, "method": {"name": "r²SCAN", "program": "dft", "known_error": "Those of linear gold(I) were 11 to 38% too small, and those of square-planar gold(III) up to 1.9 mm/s off, most of all where the measured one is near zero."}, "notes": ["Spin–orbit coupling is left out, which can move the gradients at and beside Au. In our tests it moved some heavy elements' by next to nothing, and Bi's in Bi₂Se₃ by over half.", "The line was fitted to shifts from −1.47 to +2.45 mm/s, so one outside that range may be further off."], "caution": "The crystal's structure or ground state is in some doubt; see the notes after the results.", "values": {"sites": {"Au": {"isomer_shift_mm_per_s": null, "quadrupole_splitting_mm_per_s": 2.51, "Vzz_1e21_V_per_m2": 22.9, "asymmetry": 0.43, "Vzz_axis": "at 87° to its shortest bond (to Ni)"}}}, "structure": {"cell": {"a": 4.519, "b": 7.517, "c": 5.977}, "sites": [["La", "2a", 0, 0.055, 0], ["La", "2a", 0, 0.5777, 0.2134], ["Ni", "2a", 0, 0.2082, 0.5101], ["Au", "2a", 0, 0.7074, 0.7199]], "relaxed_in": "r²SCAN", "starting_structure": "a calculated one from the Open Quantum Materials Database"}, "ground_state": {"method": "r²SCAN", "program": "dft", "energy_above_hull_meV_per_atom": 37, "magnetic_order": "none"}, "notes_on_the_results": {"notes": ["The parameters are for atoms at rest. Velocities are for the γ ray of 77.3 keV. The splitting has the sign of eQVzz, for the ground level's tabulated quadrupole moment Q of +547 mb (Stone, IAEA, INDC(NDS)-0833, 2021).", "At Au the isomer shift comes out as +7.69 mm/s.", "By Löwdin's projections in the DFT code, Au's d orbitals hold 9.55 electrons, and dxy + dx²−y² − (dxz + dyz)/2 − dz² is −0.01, with z along the axis of Vzz. These counts move charge from anions to cations, so they compare only between sites with like neighbours, and to about 0.03 electron. A positive imbalance makes Vzz more positive, but uneven p orbitals, which aren't counted, often outweigh it.", "The isomer shift is against a source in Pt, from the density at the nucleus by a straight line that is fitted to the measured shifts of 12 sites. It misses those by nearly a fifth of their range, so the shift isn't given as a value.", "The remaining notes are on the crystal's structure and ground state.", "The crystal lies 37 meV per atom above another structure of this formula, one built by analogy with a form of La₂NiSb, in space group Pnma."]}, "run_times": {"this_property": ["r²SCAN single point with electric field gradients (8 atoms, 1,920 k-points): 94 s on 16 vCPUs (Intel Xeon).", "r²SCAN single point with electric field gradients on a coarser k-mesh as a check (8 atoms, 960 k-points): 3.5 min on 4 vCPUs (Intel Xeon).", "r²SCAN single point (8 atoms, 450 k-points): 2.1 min on 4 vCPUs (Intel Xeon).", "Together these used 47 vCPU-minutes."]}}